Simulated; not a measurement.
{"formula": "MgCoGa4", "space_group": "Pmma", "property": "electric field gradients and quadrupole couplings", "method": {"name": "r²SCAN", "program": "dft", "known_error": "In our tests on 74 crystals, 83 quadrupole couplings of various elements lay typically 10% from the measured ones, and within 25% four times in five, though small ones can be far off."}, "notes": ["The gradients are for atoms at rest. Vzz is the tensor's principal value of largest size. A coupling is the size of eQVzz/h, for the isotope's tabulated quadrupole moment Q (Stone, IAEA, INDC(NDS)-0833, 2021). A site's number counts its element's sites in the structure's order.", "The remaining notes are on the crystal's structure and ground state.", "r²SCAN puts the magnetic metals Cr, Fe and Co too low in energy beside many of their compounds, so one that has been made can seem unstable, most of all where that element is among its competing phases."], "caution": "Some of these results are doubtful; see the notes after them.", "values": {"sites": {"Mg": {"Vzz_1e21_V_per_m2": -1.54, "asymmetry": 0.63, "isotope": "25Mg", "quadrupole_coupling_size_MHz": 7.42, "highest_NQR_line_MHz": 2.09}, "Co": {"Vzz_1e21_V_per_m2": -0.81, "asymmetry": 0.19, "isotope": "59Co", "quadrupole_coupling_size_MHz": 8.19, "highest_NQR_line_MHz": 1.75}, "Ga1": {"Vzz_1e21_V_per_m2": -15.0, "asymmetry": 0.34, "Vzz_axis": "towards a neighbouring Co", "isotope": "69Ga", "quadrupole_coupling_size_MHz": 62.2, "highest_NQR_line_MHz": 31.7}, "Ga2": {"Vzz_1e21_V_per_m2": 3.94, "asymmetry": 0.56, "Vzz_axis": "along a", "isotope": "69Ga", "quadrupole_coupling_size_MHz": 16.3, "highest_NQR_line_MHz": 8.56}, "Ga3": {"Vzz_1e21_V_per_m2": 5.24, "asymmetry": 0.36, "Vzz_axis": "at 82° to its shortest bond (to Co)", "isotope": "69Ga", "quadrupole_coupling_size_MHz": 21.7, "highest_NQR_line_MHz": 11.1}}}, "structure": {"cell": {"a": 7.789, "b": 3.762, "c": 6.459}, "sites": [["Mg", "2e", 0.25, 0, 0.4073], ["Co", "2e", 0.25, 0, 0.809], ["Ga", "2a", 0, 0, 0], ["Ga", "2f", 0.25, 0.5, 0.0688], ["Ga", "4j", 0.0668, 0.5, 0.6853]], "relaxed_in": "r²SCAN", "starting_structure": "a calculated one from the Alexandria database"}, "ground_state": {"method": "r²SCAN", "program": "dft", "energy_above_hull_meV_per_atom": 21, "magnetic_order": "none"}, "notes_on_the_results": {"notes": ["By Löwdin's projections, Ga1's p orbital along the axis of Vzz holds 0.87 electrons, and the two across it 0.66 each on average; Ga2's p orbital along the axis of Vzz holds 0.68 electrons, and the two across it 0.83 each on average; Ga3's p orbital along the axis of Vzz holds 0.75 electrons, and the two across it 0.83 each on average. These counts move charge from anions to cations, so they compare only between sites with like neighbours, and to about 0.03 electron. In our tests such counts followed large changes of a gradient, but not always those of about 10%.", "At Mg and Co, a coarser mesh of k-points may change the gradient by up to a quarter, or by 0.04 × 10²¹ V/m² where it is small."]}, "run_times": {"this_property": ["r²SCAN single point with electric field gradients, 2 runs (12 atoms): 12 s (480 k-points) and 22 s (1,008 k-points) on 16 vCPUs (AMD EPYC).", "r²SCAN single point (12 atoms, 480 k-points): 14 s on 16 vCPUs (AMD EPYC).", "Together these used 13 vCPU-minutes."]}}